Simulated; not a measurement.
{"formula": "CaEuAu2In4", "space_group": "Amm2", "property": "orbital make-up of the electronic states", "method": {"name": "r²SCAN, with Löwdin's projections of the states", "program": "our DFT code", "known_error": "In our tests on 61 crystals, our DFT code and VASP agreed within 0.05 eV on a centre and 1 point on a share nine times in ten, but another choice of orbitals often changes a share by 10 to 60% of itself, and typically moves a centre by 0.1 eV, or by 0.3 for an early metal's d and 0.7 for a metal's p."}, "notes": ["Our DFT code projects the states on free atoms' orbitals, made orthogonal by Löwdin's method, and our own script averages over energy, so counts and shares are approximate.", "A shell's centre is the mean energy of the middle 80% of its filled states, over all its element's atoms, and its marks are the means around their 10% and 90% points. Its count includes its share of the bonds, so a formally empty shell has one too.", "Energies are from the Fermi level, and states are counted down to −12 eV, or −17 for Eu 5d, In 5s and In 5p. A shell may have gaps between its marks, so its centre is a mean and needn't be a level. Weight in a distant band can pull a mark far out, and the centre too.", "Densities of states are of both spins, and are converged to about 5%, except beside narrow peaks and in dips. Those at the Fermi level are averaged over about 0.1 eV, so beside a steep edge they take in its tail.", "The rest of the states lies in shells that aren't named, such as most elements' outer s, or in no orbital, as between the atoms. Most metals' empty p shells aren't projected on, so their neighbours' counts and shares take in part of that weight.", "The empty d shell of Ca is projected on for the shares, and not for the counts.", "The d shells of Ca and Eu are wide enough to take in part of the neighbours' states, so their weight in the filled states and at the Fermi level can be too high.", "These states are calculated without spin–orbit coupling, which would split Au 5d, Eu 4f and In 5p.", "The remaining notes are on the crystal's structure and ground state.", "r²SCAN puts Eu's filled 4f levels too high, which narrows the gap of a compound of divalent Eu or closes it, and its volume can be 5% too small.", "r²SCAN can choose the wrong magnetic order in a metal."], "caution": "The crystal's structure or ground state is in some doubt; see the notes after the results.", "values": {"filled_shells": {"Eu 5d": {"electrons_per_atom": 1.8, "centre_eV": -3.04, "lower_mark_eV": -7.1, "upper_mark_eV": -0.4}, "Eu 4f": {"electrons_per_atom": 6.9, "centre_eV": -0.32, "lower_mark_eV": -0.4, "upper_mark_eV": -0.2}, "Au 5d": {"electrons_per_atom": 9.6, "centre_eV": -5.07, "lower_mark_eV": -5.9, "upper_mark_eV": -4.1}, "In 5s": {"electrons_per_atom": 1.2, "centre_eV": -5.76, "lower_mark_eV": -8.4, "upper_mark_eV": -1.8}, "In 5p": {"electrons_per_atom": 2.3, "centre_eV": -2.85, "lower_mark_eV": -6.7, "upper_mark_eV": -0.5}}, "states_at_the_fermi_level_per_eV_per_atom": 0.37, "mean_states_per_eV_per_atom_in_ranges_from_the_fermi_level": {"−1.5 to 0 eV": 1.02, "−0.3 to 0 eV": 1.36, "0 to 0.3 eV": 0.32, "0 to 1.5 eV": 0.35}, "shares_at_the_fermi_level_percent": {"In 5p": 37, "Eu 4f": 22, "Eu 5d": 15, "Ca 3d": 10, "In 5s": 6, "Au 5d": 3, "the rest": 8}, "states_at_the_fermi_level_per_eV_per_atom_of_its_element": {"Ca 3d": 0.29, "Eu 5d": 0.44, "Eu 4f": 0.65, "Au 5d": 0.05, "In 5s": 0.042, "In 5p": 0.28}}, "structure": {"cell": {"a": 7.574, "b": 4.62, "c": 11.016}, "sites": [["Ca", "2a", 0, 0, 0], ["Eu", "2b", 0.5, 0, 0.151], ["Au", "2a", 0, 0, 0.2857], ["Au", "2b", 0.5, 0, 0.8645], ["In", "4c", 0.1975, 0, 0.7118], ["In", "4c", 0.2998, 0, 0.4406]], "relaxed_in": "r²SCAN", "starting_structure": "a calculated one from the Open Quantum Materials Database"}, "ground_state": {"method": "r²SCAN", "program": "our DFT code", "energy_above_hull_meV_per_atom": 1, "magnetic_order": "antiferromagnetic", "kind_of_order_is_decided_in_this_method": false}, "notes_on_the_results": {"notes": ["Within 1.5 eV of the Fermi level the density of states, per eV and atom and averaged over about 0.1 eV, is highest (4.01) at −0.30 eV. It stays above half of that from −0.42 to −0.23 eV. Within 1.5 eV of the Fermi level it is lowest (0.28) at +0.35 eV.", "The remaining notes are on the crystal's structure and ground state.", "The magnetic order is undecided, since the lowest states are too close to rank with confidence.", "Spin–orbit coupling takes the ground state's density of states at the Fermi level from 0.37 to 0.47 per eV per atom."]}, "run_times": {"this_property": ["Our DFT code, r²SCAN single point with density of states, 2 runs (16 atoms, 7×7×7 k-mesh, 12×12×12 k-mesh for the density of states, spin-polarised): 8.4 to 21 min each on 16 vCPUs.", "Of these, the runs added for the analysis of the shells (methods run: r²SCAN) used 5.6 vCPU-hours.", "Of these, the runs added for the analysis of the Fermi level (methods run: r²SCAN) used 2.2 vCPU-hours.", "A calculation may also rest on runs that weren't added for it."]}}